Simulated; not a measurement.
{"series": "Guests making the same hops into vacancies of amorphous Ta₅₀C₂₅N₂₅: hop 4, between sites of Ta", "what_changes": "the guest", "about": "These values are gathered from the members' own records, and the series may have further members that aren't given here. A pair of members is compared in the methods that have both. The methods disagree on it if two put it in opposite orders, each by more than any stated margin, and it's otherwise too close to tell if one is within that margin. Signs are counted likewise. A percentage is null where the mean size is within the margin. Agreement between methods doesn't show that they're right.", "quantities": [{"quantity": "the energy of putting the guest on that site, against both elements, in eV", "methods_and_checks": ["Plane-wave PAW DFT, on paths that a learned potential proposed, in cells of 100 to 120 atoms that learned potentials quenched. The other methods are single points on them, and PBEsol's and RPBE's are scaled to their own volumes. This sort of host hasn't been checked. In metallic glasses, changes between guests in the main method's mean activation over the host's own atom missed those in measured activation energies of diffusion by 105% of their size. Sites differ, and one guest's barriers in one host scatter by a median 60% of their mean."], "members": [{"member": "Li", "r²SCAN": 0.63, "PBEsol": 0.88, "RPBE": 0.51}, {"member": "Be", "r²SCAN": 0.93, "PBEsol": 1.14, "RPBE": 0.83}, {"member": "B", "r²SCAN": 2.38, "PBEsol": 2.39, "RPBE": 2.17}, {"member": "Na", "r²SCAN": 2.12, "PBEsol": 2.59, "RPBE": 2.18}, {"member": "Al", "r²SCAN": 0.74, "PBEsol": 0.95, "RPBE": 0.76}, {"member": "Si", "r²SCAN": 1.78, "PBEsol": 1.78, "RPBE": 1.72}, {"member": "P", "r²SCAN": 4.16, "PBEsol": 3.95, "RPBE": 3.77}, {"member": "K", "r²SCAN": 4.62, "PBEsol": 4.85, "RPBE": 4.62}, {"member": "Ti", "r²SCAN": -0.9, "PBEsol": -0.79, "RPBE": -0.81}, {"member": "V", "r²SCAN": 0.49, "PBEsol": 0.56, "RPBE": 0.47}, {"member": "Cr"}, {"member": "Mn"}, {"member": "Fe"}, {"member": "Co"}, {"member": "Ni"}, {"member": "Cu", "r²SCAN": 2.56, "PBEsol": 2.68, "RPBE": 2.4}, {"member": "Zn", "r²SCAN": 2.46, "PBEsol": 2.61, "RPBE": 2.4}, {"member": "Ga", "r²SCAN": 2.78, "PBEsol": 2.79, "RPBE": 2.71}, {"member": "Ge", "r²SCAN": 3.92, "PBEsol": 3.78, "RPBE": 3.55}, {"member": "Y", "r²SCAN": -0.11, "PBEsol": 0.05, "RPBE": -0.11}, {"member": "Mo", "r²SCAN": 1.73, "PBEsol": 1.58, "RPBE": 1.59}, {"member": "Ru", "r²SCAN": 2.24, "PBEsol": 2.43, "RPBE": 2.11}, {"member": "Rh", "r²SCAN": 1.99, "PBEsol": 2.24, "RPBE": 1.89}, {"member": "Pd", "r²SCAN": 2.46, "PBEsol": 2.6, "RPBE": 2.29}, {"member": "Ag", "r²SCAN": 3.78, "PBEsol": 3.84, "RPBE": 3.59}, {"member": "In", "r²SCAN": 3.89, "PBEsol": 3.97, "RPBE": 3.87}, {"member": "Sn", "r²SCAN": 4.48, "PBEsol": 4.44, "RPBE": 4.24}, {"member": "Sb", "r²SCAN": 4.87, "PBEsol": 4.7, "RPBE": 4.5}, {"member": "La", "r²SCAN": 1.79, "PBEsol": 1.9, "RPBE": 1.52}, {"member": "Hf", "r²SCAN": -1.05, "PBEsol": -0.89, "RPBE": -0.91}, {"member": "W", "r²SCAN": 1.96, "PBEsol": 1.72, "RPBE": 1.78}, {"member": "Re", "r²SCAN": 2.88, "PBEsol": 2.66, "RPBE": 2.66}, {"member": "Pt", "r²SCAN": 2.61, "PBEsol": 2.82, "RPBE": 2.39}, {"member": "Au", "r²SCAN": 4.08, "PBEsol": 4.09, "RPBE": 3.8}, {"member": "Bi", "r²SCAN": 5.73, "PBEsol": 5.62, "RPBE": 5.24}]}, {"quantity": "the guest's binding to the vacancy, positive where they attract, in eV", "methods_and_checks": ["Plane-wave PAW DFT, on paths that a learned potential proposed, in cells of 100 to 120 atoms that learned potentials quenched. The other methods are single points on them, and PBEsol's and RPBE's are scaled to their own volumes. This sort of host hasn't been checked. In metallic glasses, changes between guests in the main method's mean activation over the host's own atom missed those in measured activation energies of diffusion by 105% of their size. Sites differ, and one guest's barriers in one host scatter by a median 60% of their mean."], "members": [{"member": "Li", "note": "The pair falls from its start with hardly any barrier, so that is no resting place."}, {"member": "Be", "note": "The guest's places with and without the vacancy are 1.6 Å apart, so the difference between two sites might count as binding."}, {"member": "B", "note": "The guest's places with and without the vacancy are 1.6 Å apart, so the difference between two sites might count as binding."}, {"member": "Na", "r²SCAN": -0.24, "PBEsol": -0.17, "RPBE": -0.1}, {"member": "Al", "note": "Its record lists a doubt.", "r²SCAN": 0.26, "PBEsol": 0.16, "RPBE": 0.23}, {"member": "Si", "note": "The guest's places with and without the vacancy are 1.2 Å apart, so the difference between two sites might count as binding."}, {"member": "P", "note": "The guest's places with and without the vacancy are 1.5 Å apart, so the difference between two sites might count as binding."}, {"member": "K", "note": "The guest's places with and without the vacancy are 1.2 Å apart, so the difference between two sites might count as binding."}, {"member": "Ti", "r²SCAN": -0.15, "PBEsol": -0.11, "RPBE": -0.14}, {"member": "V", "r²SCAN": -0.11, "PBEsol": -0.11, "RPBE": -0.07}, {"member": "Cr"}, {"member": "Mn"}, {"member": "Fe"}, {"member": "Co"}, {"member": "Ni"}, {"member": "Cu", "note": "The guest's places with and without the vacancy are 2.1 Å apart, so the difference between two sites would count as binding."}, {"member": "Zn", "note": "The guest's places with and without the vacancy are 1.7 Å apart, so the difference between two sites might count as binding."}, {"member": "Ga", "note": "The guest's places with and without the vacancy are 1.6 Å apart, so the difference between two sites might count as binding."}, {"member": "Ge", "note": "The guest's places with and without the vacancy are 1.3 Å apart, so the difference between two sites might count as binding."}, {"member": "Y", "r²SCAN": 0.41, "PBEsol": 0.44, "RPBE": 0.38}, {"member": "Mo", "r²SCAN": -0.06, "PBEsol": -0.06, "RPBE": -0.02}, {"member": "Ru", "r²SCAN": -0.87, "PBEsol": -0.45, "RPBE": -0.77}, {"member": "Rh", "r²SCAN": -0.99, "PBEsol": -0.65, "RPBE": -0.84}, {"member": "Pd", "r²SCAN": -0.68, "PBEsol": -0.67, "RPBE": -0.59}, {"member": "Ag", "note": "The guest's places with and without the vacancy are 3.0 Å apart, so the difference between two sites would count as binding."}, {"member": "In", "r²SCAN": 0.66, "PBEsol": 0.62, "RPBE": 0.6}, {"member": "Sn", "note": "The guest's places with and without the vacancy are 1.1 Å apart, so the difference between two sites might count as binding."}, {"member": "Sb", "note": "The guest's places with and without the vacancy are 2.3 Å apart, so the difference between two sites would count as binding."}, {"member": "La", "note": "Beside the vacancy the guest led to an arrangement that is lower for the host's own atom too, and that gain would count as binding."}, {"member": "Hf", "r²SCAN": 0.0, "PBEsol": 0.05, "RPBE": 0.0}, {"member": "W", "r²SCAN": 0.16, "PBEsol": 0.1, "RPBE": 0.17}, {"member": "Re", "r²SCAN": 0.0, "PBEsol": -0.01, "RPBE": 0.02}, {"member": "Pt", "r²SCAN": -0.7, "PBEsol": -0.7, "RPBE": -0.68}, {"member": "Au", "note": "Its record lists a doubt.", "r²SCAN": -0.31, "PBEsol": -0.38, "RPBE": -0.27}, {"member": "Bi", "note": "The guest's places with and without the vacancy are 1.2 Å apart, so the difference between two sites might count as binding."}]}, {"quantity": "the hop's barrier, in eV", "methods_and_checks": ["Plane-wave PAW DFT, on paths that a learned potential proposed, in cells of 100 to 120 atoms that learned potentials quenched. The other methods are single points on them, and PBEsol's and RPBE's are scaled to their own volumes. This sort of host hasn't been checked. In metallic glasses, changes between guests in the main method's mean activation over the host's own atom missed those in measured activation energies of diffusion by 105% of their size. Sites differ, and one guest's barriers in one host scatter by a median 60% of their mean."], "members": [{"member": "Li", "note": "The guest hardly rests at its start, as its path rises by under 0.05 eV, on the band or in the single points."}, {"member": "Be", "note": "From both sites the guest relaxed to within 1 Å of one place, so it makes no hop between them."}, {"member": "B", "note": "From both sites the guest relaxed to within 1 Å of one place, so it makes no hop between them."}, {"member": "Na", "r²SCAN": 0.48, "PBEsol": 0.46, "RPBE": 0.35}, {"member": "Al", "note": "Its record lists a doubt.", "r²SCAN": 0.13, "PBEsol": 0.07, "RPBE": 0.08}, {"member": "Si", "note": "Its record lists a doubt.", "r²SCAN": 0.27, "PBEsol": 0.2, "RPBE": 0.25}, {"member": "P", "note": "From both sites the guest relaxed to within 1 Å of one place, so it makes no hop between them."}, {"member": "K", "note": "Its record lists a doubt.", "r²SCAN": 0.45, "PBEsol": 0.21, "RPBE": 0.38}, {"member": "Ti", "r²SCAN": 0.98, "PBEsol": 1.05, "RPBE": 0.83}, {"member": "V", "r²SCAN": 0.72, "PBEsol": 0.82, "RPBE": 0.69}, {"member": "Cr"}, {"member": "Mn"}, {"member": "Fe"}, {"member": "Co"}, {"member": "Ni"}, {"member": "Cu", "note": "From both sites the guest relaxed to within 1 Å of one place, so it makes no hop between them."}, {"member": "Zn", "note": "Its record lists a doubt.", "r²SCAN": 0.12, "PBEsol": 0.03, "RPBE": 0.05}, {"member": "Ga", "note": "Its record lists a doubt.", "r²SCAN": 0.28, "PBEsol": 0.14, "RPBE": 0.19}, {"member": "Ge", "note": "From both sites the guest relaxed to within 1 Å of one place, so it makes no hop between them."}, {"member": "Y", "r²SCAN": 1.04, "PBEsol": 1.05, "RPBE": 0.93}, {"member": "Mo", "r²SCAN": 1.12, "PBEsol": 1.21, "RPBE": 1.04}, {"member": "Ru", "r²SCAN": 0.29, "PBEsol": 0.47, "RPBE": 0.17}, {"member": "Rh", "r²SCAN": 0.19, "PBEsol": 0.29, "RPBE": 0.13}, {"member": "Pd", "r²SCAN": 0.24, "PBEsol": 0.1, "RPBE": 0.15}, {"member": "Ag", "note": "From both sites the guest relaxed to within 1 Å of one place, so it makes no hop between them."}, {"member": "In", "r²SCAN": 0.17, "PBEsol": 0.19, "RPBE": 0.06}, {"member": "Sn", "note": "The guest hardly rests at its start, as its path rises by under 0.05 eV, on the band or in the single points."}, {"member": "Sb", "note": "From both sites the guest relaxed to within 1 Å of one place, so it makes no hop between them."}, {"member": "La", "note": "Its record lists a doubt.", "r²SCAN": 1.27, "PBEsol": 1.35, "RPBE": 1.03}, {"member": "Hf", "r²SCAN": 1.55, "PBEsol": 1.59, "RPBE": 1.38}, {"member": "Ta", "r²SCAN": 1.76, "PBEsol": 1.78, "RPBE": 1.61}, {"member": "W", "r²SCAN": 1.53, "PBEsol": 1.62, "RPBE": 1.45}, {"member": "Re", "r²SCAN": 0.97, "PBEsol": 1.11, "RPBE": 0.92}, {"member": "Pt", "r²SCAN": 0.42, "PBEsol": 0.2, "RPBE": 0.3}, {"member": "Au", "note": "Its record lists a doubt.", "r²SCAN": 0.14, "PBEsol": 0.04, "RPBE": 0.07}, {"member": "Bi", "r²SCAN": 0.13, "PBEsol": 0.14, "RPBE": 0.09}]}, {"quantity": "the energy of forming the vacancy beside the guest and making the hop, over that for the host's own atom, in eV", "methods_and_checks": ["Plane-wave PAW DFT, on paths that a learned potential proposed, in cells of 100 to 120 atoms that learned potentials quenched. The other methods are single points on them, and PBEsol's and RPBE's are scaled to their own volumes. This sort of host hasn't been checked. In metallic glasses, changes between guests in the main method's mean activation over the host's own atom missed those in measured activation energies of diffusion by 105% of their size. Sites differ, and one guest's barriers in one host scatter by a median 60% of their mean."], "members": [{"member": "Li", "note": "The guest hardly rests at its start, as its path rises by under 0.05 eV, on the band or in the single points."}, {"member": "Be", "note": "From both sites the guest relaxed to within 1 Å of one place, so it makes no hop between them."}, {"member": "B", "note": "From both sites the guest relaxed to within 1 Å of one place, so it makes no hop between them."}, {"member": "Na", "r²SCAN": -1.04, "PBEsol": -1.15, "RPBE": -1.15}, {"member": "Al", "note": "Its record lists a doubt.", "r²SCAN": -1.88, "PBEsol": -1.88, "RPBE": -1.76}, {"member": "Si", "note": "The guest's places with and without the vacancy are 1.2 Å apart, so the difference between two sites might count as binding."}, {"member": "P", "note": "From both sites the guest relaxed to within 1 Å of one place, so it makes no hop between them."}, {"member": "K", "note": "The guest's places with and without the vacancy are 1.2 Å apart, so the difference between two sites might count as binding."}, {"member": "Ti", "r²SCAN": -0.63, "PBEsol": -0.62, "RPBE": -0.64}, {"member": "V", "r²SCAN": -0.92, "PBEsol": -0.85, "RPBE": -0.85}, {"member": "Cr"}, {"member": "Mn"}, {"member": "Fe"}, {"member": "Co"}, {"member": "Ni"}, {"member": "Cu", "note": "From both sites the guest relaxed to within 1 Å of one place, so it makes no hop between them."}, {"member": "Zn", "note": "The guest's places with and without the vacancy are 1.7 Å apart, so the difference between two sites might count as binding."}, {"member": "Ga", "note": "The guest's places with and without the vacancy are 1.6 Å apart, so the difference between two sites might count as binding."}, {"member": "Ge", "note": "From both sites the guest relaxed to within 1 Å of one place, so it makes no hop between them."}, {"member": "Y", "r²SCAN": -1.12, "PBEsol": -1.18, "RPBE": -1.06}, {"member": "Mo", "r²SCAN": -0.58, "PBEsol": -0.52, "RPBE": -0.55}, {"member": "Ru", "r²SCAN": -0.59, "PBEsol": -0.87, "RPBE": -0.66}, {"member": "Rh", "r²SCAN": -0.58, "PBEsol": -0.84, "RPBE": -0.64}, {"member": "Pd", "r²SCAN": -0.84, "PBEsol": -1.01, "RPBE": -0.87}, {"member": "Ag", "note": "From both sites the guest relaxed to within 1 Å of one place, so it makes no hop between them."}, {"member": "In", "r²SCAN": -2.24, "PBEsol": -2.21, "RPBE": -2.15}, {"member": "Sn", "note": "The guest hardly rests at its start, as its path rises by under 0.05 eV, on the band or in the single points."}, {"member": "Sb", "note": "From both sites the guest relaxed to within 1 Å of one place, so it makes no hop between them."}, {"member": "La", "note": "Beside the vacancy the guest led to an arrangement that is lower for the host's own atom too, and that gain would count as binding."}, {"member": "Hf", "r²SCAN": -0.21, "PBEsol": -0.25, "RPBE": -0.23}, {"member": "W", "r²SCAN": -0.38, "PBEsol": -0.27, "RPBE": -0.34}, {"member": "Re", "r²SCAN": -0.78, "PBEsol": -0.66, "RPBE": -0.71}, {"member": "Pt", "r²SCAN": -0.64, "PBEsol": -0.89, "RPBE": -0.63}, {"member": "Au", "note": "Its record lists a doubt.", "r²SCAN": -1.3, "PBEsol": -1.36, "RPBE": -1.27}, {"member": "Bi", "note": "The guest's places with and without the vacancy are 1.2 Å apart, so the difference between two sites might count as binding."}]}]}